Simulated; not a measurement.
{"formula": "Bi2S3", "space_group": "Pnma", "property": "the band gap in LAK, TASK, mTASK or HLE17, semilocal stand-ins for a hybrid", "method": {"name": "a meta-GGA made for gaps, starting from the crystal as relaxed in r²SCAN+rVV10", "program": "VASP 6.6.1", "settings": {"functional": "HLE17"}, "run_in": "HLE17", "in_general": "Each meta-GGA is self-consistent on the ground state's structure and magnetic order, without spin–orbit coupling. In our tests against measured gaps, mean errors for s–p semiconductors and wide-gap insulators were: TASK +0.1 and −0.5 eV, mTASK +0.4 and +0.5, LAK −0.2 and −2.4, HLE17 −0.3 and −1.7, and r²SCAN −0.6 and −2.5. All were low for oxides with empty d shells, and TASK averaged −0.7 in oxides and fluorides. VASP gives the levels, and our own scripts find the band edges. Any check in GPAW calls Libxc through a wrapper of our own for LAK and HLE17, and makes some of its PAW files afresh.", "caveats": ["HLE17's authors scaled its exchange and correlation empirically, partly to match semiconductors' measured band gaps, and this crystal may have been among those used."]}, "structure": {"cell": {"a": 11.361, "b": 3.987, "c": 11.076}, "sites": [["Bi", "4c", 0.0132, 0.25, 0.1742], ["Bi", "4c", 0.3393, 0.25, 0.9672], ["S", "4c", 0.0491, 0.25, 0.6286], ["S", "4c", 0.2141, 0.25, 0.3067], ["S", "4c", 0.3784, 0.25, 0.5573]], "relaxed_in": "r²SCAN+rVV10", "starting_structure": "a measured one from the Crystallography Open Database"}, "values": {"band_gap_in_HLE17_in_eV": 1.9, "excess_of_the_least_direct_gap_over_the_band_gap_in_HLE17_in_eV": 0.05}, "notes_on_the_results": {"notes": ["Band gap in HLE17, by VASP, on the structure that r²SCAN+rVV10 gave: 1.90 eV, indirect, from a point near k = (0.33, 0, 0) to a point near k = (0, 0, 0.17). At their nearest, the two edges' k-points lie 0.21 Å⁻¹ apart. The least direct gap is 1.95 eV, at a point near k = (0, 0, 0.18). Here k is in the reciprocal axes of the conventional cell.", "Band gap in r²SCAN+rVV10 itself, by our DFT code in the ground state: 1.60 eV, indirect, from a point near k = (0.33, 0, 0) to Γ."]}, "run_times": {"this_calculation": ["VASP, HLE17 ground state and band-edge search (20 atoms, 20 k-points): 23 min on 16 vCPUs (Intel Xeon)."]}}